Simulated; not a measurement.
{"formula": "Y3Rh2Ir", "space_group": "P4/mmm", "property": "orbital make-up of the electronic states", "method": {"name": "r²SCAN, with Löwdin's projections of the states", "program": "our DFT code", "known_error": "In our tests on 61 crystals, our DFT code and VASP agreed within 0.05 eV on a centre and 1 point on a share nine times in ten, but another choice of orbitals often changes a share by 10 to 60% of itself, and typically moves a centre by 0.1 eV, or by 0.3 for an early metal's d and 0.7 for a metal's p."}, "notes": ["Our DFT code projects the states on free atoms' orbitals, made orthogonal by Löwdin's method, and our own script averages over energy, so counts and shares are approximate.", "A shell's centre is the mean energy of the middle 80% of its filled states, over all its element's atoms, and its marks are the means around their 10% and 90% points. Its count includes its share of the bonds, so a formally empty shell has one too.", "Energies are from the Fermi level, and states are counted down to −12 eV, or −17 for Y 4d. A shell may have gaps between its marks, so its centre is a mean and needn't be a level. Weight in a distant band can pull a mark far out, and the centre too.", "Densities of states are of both spins, and are converged to about 5%, except beside narrow peaks and in dips. Those at the Fermi level are averaged over about 0.1 eV, so beside a steep edge they take in its tail.", "The rest of the states lies in shells that aren't named, such as most elements' outer s, or in no orbital, as between the atoms. Most metals' empty p shells aren't projected on, so their neighbours' counts and shares take in part of that weight.", "The d shell of Y is wide enough to take in part of the neighbours' states, so its weight in the filled states and at the Fermi level can be too high.", "These states are calculated without spin–orbit coupling, which would split Ir 5d."], "caution": "The crystal's structure or ground state is in some doubt; see the notes after the results.", "values": {"filled_shells": {"Y 4d": {"electrons_per_atom": 2.0, "centre_eV": -2.65, "lower_mark_eV": -4.0, "upper_mark_eV": -0.8}, "Rh 4d": {"electrons_per_atom": 8.4, "centre_eV": -2.42, "lower_mark_eV": -3.5, "upper_mark_eV": -1.4}, "Ir 5d": {"electrons_per_atom": 8.1, "centre_eV": -2.63, "lower_mark_eV": -3.8, "upper_mark_eV": -1.5}}, "states_at_the_fermi_level_per_eV_per_atom": 0.36, "mean_states_per_eV_per_atom_in_ranges_from_the_fermi_level": {"−1.5 to 0 eV": 0.48, "−0.3 to 0 eV": 0.3, "0 to 0.3 eV": 0.39, "0 to 1.5 eV": 0.6}, "shares_at_the_fermi_level_percent": {"Y 4d": 32, "Rh 4d": 32, "Ir 5d": 19, "the rest": 17}, "states_at_the_fermi_level_per_eV_per_atom_of_its_element": {"Y 4d": 0.23, "Rh 4d": 0.34, "Ir 5d": 0.4}}, "structure": {"cell": {"a": 3.408, "c": 10.31}, "sites": [["Y", "1a", 0, 0, 0], ["Y", "2g", 0, 0, 0.3344], ["Rh", "2h", 0.5, 0.5, 0.1651], ["Ir", "1d", 0.5, 0.5, 0.5]], "relaxed_in": "r²SCAN", "starting_structure": "a calculated one from the Alexandria database"}, "ground_state": {"method": "r²SCAN", "program": "our DFT code", "energy_above_hull_meV_per_atom": 11, "magnetic_order": "ferromagnetic", "kind_of_order_is_decided_in_this_method": false}, "notes_on_the_results": {"notes": ["Within 1.5 eV of the Fermi level the density of states, per eV and atom and averaged over about 0.1 eV, is highest (1.02) at the lower end of that range. Within 1.5 eV of the Fermi level it is lowest (0.29) at −0.05 eV.", "The remaining notes are on the crystal's structure and ground state.", "The crystal lies 11 meV per atom above another structure of this formula, one from Alexandria in space group P-3m1.", "The magnetic order is undecided, since the lowest states are too close to rank with confidence. DFT often gives a metal weak moments that the real one lacks, so this one's may not be real."]}, "run_times": {"this_property": ["Our DFT code, r²SCAN single point with density of states, 2 runs (6 atoms, 2,527-point k-mesh for the density of states, spin-polarised): 44 s (400 k-points) and 79 s (1,536 k-points) on 16 vCPUs (Intel Xeon)."]}}